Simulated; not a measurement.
{"formula": "AgAlP2S6", "space_group": "Fdd2", "property": "point defect", "of": {"defect": "Cl on S's site", "site": ["S", "16b", 0.0297, 0.265, 0.6643]}, "method": {"name": "HSE06 supercell at one k-point, with the atoms held where r²SCAN left them after a search in PBEsol, and corrected for its size", "program": "VASP 6.6.1, with our DFT code for the band gap and the permittivities, and pydefect 0.10.1 for the correction"}, "notes": ["Only the nearest neighbours are listed, so longer bonds may be left out.", "The remaining notes are on the crystal's structure and ground state.", "r²SCAN puts Cu's and Ag's filled d levels too high, so such a compound's gap is typically 0.6 to 1.1 eV too narrow, and can close."], "caution": "Some of these results are doubtful; see the notes after them.", "values": {"host_band_gap_eV": 3.16, "stable_charges": [1, -1], "transition_levels": [{"charges": "+1/-1", "above_valence_band_eV": 1.56, "below_conduction_band_eV": 1.6}]}, "structure": {"cell": {"a": 7.941, "b": 10.835, "c": 20.786}, "sites": [["Ag", "8a", 0, 0, 0], ["Al", "8a", 0, 0, 0.3304], ["P", "16b", 0.1132, 0.4408, 0.671], ["S", "16b", 0.0054, 0.2762, 0.8421], ["S", "16b", 0.0205, 0.2442, 0.5043], ["S", "16b", 0.0297, 0.265, 0.6643]], "relaxed_in": "r²SCAN", "starting_structure": "a guess, made by putting other elements into another crystal's structure, and relaxing or resizing it with learned potentials"}, "ground_state": {"method": "r²SCAN", "program": "our DFT code", "energy_above_hull_meV_per_atom": 0, "magnetic_order": "none"}, "notes_on_the_results": {"notes": ["Charges from +1 to −1 were calculated, in a supercell of 60 atoms whose images lie 10.8 Å apart. There, at one mean-value k-point, away from Γ, VASP relaxed 13 defect structures with PBEsol, and then, with r²SCAN, the best at each charge that the defect held. A relaxation stops, often at its first step in the second functional, once it is predicted to gain under 4 meV more in the first or 8 meV in the second, and that gain is counted. One that runs out of steps may have up to 50 meV left. The size correction (after Kumagai and Oba) uses a static permittivity of 7.4 to 12.9 by axis. Of three sites it is on the one that is lowest at a charge of +1, by 0.05 and 0.13 eV in PBEsol. Its other charges were started only there, and on another site its levels may differ.", "VASP then ran HSE06 on four of the defect's structures and on the perfect cell, with the atoms held. Those are the states that were stable in r²SCAN or might become so, and the hybrid hasn't tested any other charge. The valence-band top is the perfect cell's highest level, moved by r²SCAN's step from its k-point to the true top, and the gap of 3.2 eV is HSE06's by our DFT code.", "As the Fermi level rises through the gap, the defect's charge goes from +1 to −1. (+1/−1) lies 1.56 eV above the valence-band top and 1.60 eV below the conduction-band bottom. It takes more than one electron at once (negative U), and there the charge 0 lies 0.25 eV higher.", "Counting from the valence-band top, the study from r²SCAN's energies, in the same gap, has (+1/−1) at 1.52 eV.", "At a charge of +1, it has 1 P at 2.07 Å, where S had 1 P at 2.02 Å. At a charge of −1, it has 1 Al at 2.34 Å and 1 Ag at 2.85 Å, where S had 1 P at 2.02 Å, 1 Al at 2.48 Å and 1 Ag at 2.85 Å (of which 1 P is now 2.97 Å away), and lies 0.9 Å off the site.", "HSE06 often makes so wide a gap too narrow, by a few tenths of an eV or, in the widest, by over 2 eV, so levels may lie further from one edge or both than is given, and one just inside the true gap may be missed.", "The remaining notes are on the crystal's structure and ground state.", "Only estimates put some other structures of this formula higher, so one may still be lower. They rest on stored DFT results in our DFT code's r²SCAN+rVV10, shifted by a fit to the scale of our DFT code's r²SCAN. Only the shift depends on structures that a learned potential relaxed."], "on_the_method": {"known_error": "Twenty donors' levels were 0.13 eV from measured ones on average, but the eight deeper than 0.1 eV were 0.3 off and the worst 1.2."}}, "run_times": {"this_property": ["Our DFT code, r²SCAN single point (20 atoms, 32 k-points): 20 s on 4 vCPUs (Intel Xeon).", "Our DFT code, HSE06 single point with band energies (20 atoms, 32 k-points, bands at 1 k-point): 3.0 min on 16 vCPUs (Intel Xeon).", "Our DFT code, r²SCAN single point with band energies (20 atoms, 63 k-points, bands at 4 k-points): 21 s on 4 vCPUs (Intel Xeon).", "Our DFT code, r²SCAN DFPT Γ-point phonons, permittivity and Born charges with their ground state (20 atoms, 32 k-points, further k-points of its own for the field's response): 69 s on 16 vCPUs (Intel Xeon).", "pydefect, finite-size charge corrections, 42 runs: 2 to 6 s each on 4 vCPUs (AMD EPYC), summing to 3.0 min.", "Its runs, timed or not, include those on the perfect crystal, and the semilocal search for the defect's structures."]}}